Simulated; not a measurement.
{"formula": "Y5Mg4Al", "space_group": "P4/mmm", "property": "phonon-limited electrical resistivity", "method": {"name": "An attempt at harmonic phonons and their coupling to the electrons by linear response in r²SCAN, without spin–orbit coupling, and then at the Boltzmann equation, whose result our own script scales to the converged plasma energy", "program": "dft", "known_error": "In our tests it gave 0.35 to 1.6 times the measured resistivities of 37 compounds, and typically 0.85 times."}, "notes": ["The DFT code relaxed the crystal again in r²SCAN, where its volume is the same. Linear response gave its harmonic phonons and their coupling to the electrons, on a mesh that stands for a supercell 11 Å wide. The electrons' smearing of 0.4 eV, with which the phonons were calculated, can hide a weak charge-density wave. For the sums over the Fermi surface, the phonons and their coupling were interpolated onto a much denser mesh.", "Spin fluctuations are left out, and if they are strong here they would add to the resistivity."], "caution": "Some of these results are doubtful; see the notes after them.", "values": {"resistivity_300K_microohm_cm": null}, "structure": {"cell": {"a": 3.74, "c": 19.149}, "sites": [["Y", "1a", 0, 0, 0], ["Y", "2g", 0, 0, 0.2054], ["Y", "2g", 0, 0, 0.4089], ["Mg", "2h", 0.5, 0.5, 0.1029], ["Mg", "2h", 0.5, 0.5, 0.3065], ["Al", "1d", 0.5, 0.5, 0.5]], "relaxed_in": "r²SCAN", "starting_structure": "a calculated one from the Alexandria database"}, "ground_state": {"method": "r²SCAN", "program": "dft", "energy_above_hull_meV_per_atom": 9, "magnetic_order": "ferromagnetic", "kind_of_order_is_decided_in_this_method": false}, "notes_on_the_results": {"notes": ["No value is given. The ground state has moments, which a run in PBEsol didn't keep, and this calculation is of the crystal without them.", "The run's numbers follow all the same. They may be far off.", "By the Boltzmann equation, phonons give a perfect crystal 56.6 μΩ cm at 300 K, as the inverse of its mean conductivity. It is 49.0 in the plane of a and b, and 82.5 along c.", "Carriers, in r²SCAN: a plasma energy of 2.86 eV, 0.90 states per eV per atom at the Fermi level, and a root mean square speed of 0.30 × 10⁶ m/s. The plasma energy is a root mean square over directions. It is 3.13 in the plane of a and b, and 2.21 along c.", "Scattering: λ = 0.33, and λ_tr = 0.38 with each collision counted by how much it turns the current. Half of λ_tr comes from phonons under 12.9 meV. The lifetime, by Drude's formula, is 10.6 fs.", "In μΩ cm, the resistivity is 1207 λ_tr over the square of the plasma energy in eV, times 0.96 for how fully 300 K excites the phonons, and times 1.05 for the rest: the current favours the states that scatter least, and the bands change within kT of the Fermi level. With only the temperature and the phonons' excitation changed, as in Ziman's formula, it rises by 0.359% per K at 300 K, and falls to 9.55 μΩ cm at 77 K, where that formula errs high. Half of the resistivity at 77 K comes from phonons under 11.1 meV.", "The mean free path, weighted by the current, is 3.92 nm. A square wire 8 nm wide along a, the best of three directions at right angles, would have 65.3 μΩ cm, if its walls scatter every electron diffusely. Wires in other directions may differ: in our two tests on cubic metals, they gave up to 7% more in NiAl, and about twice as much in ReO₃.", "By Drude's formula, the resistivity is scaled from the plasma energy on the Fermi surface's mesh to the converged one. The mean free path isn't scaled, and its change with the mesh isn't given. With an eighth of the points on the mesh for the Fermi surface, the resistivity comes out within 1%, and the wire's differs by under 1%. The density of states on the mesh for the Fermi surface is 7% below the converged one, so λ is probably about as much too low. The figure that is given for the states at the Fermi level is the converged one, and not the mesh's. There were 2 runs, in which the phonons' mesh, the k-points and the Fermi surface's mesh stood for supercells of the following widths. At 11, 34 and 90 Å, the Fermi surface wasn't well resolved, and λ was 0.33. The run at 11, 34 and 135 Å gave this result. The phonons' own mesh wasn't refined. The phonons were calculated directly at none of the wavevectors that would double the primitive cell, so an instability there could be missed.", "The remaining notes are on the crystal's structure and ground state.", "The magnetic order is undecided, since the lowest states are too close to rank with confidence. DFT often gives a metal weak moments that the real one lacks, so this one's may not be real."]}, "run_times": {"this_property": ["r²SCAN single point, 2 runs (10 atoms): 5 s (36 k-points) and 18 s (507 k-points) on 4 vCPUs (Intel Xeon).", "r²SCAN relaxation (10 atoms, 144 k-points, 5 steps): 9 s on 16 vCPUs (Intel Xeon).", "r²SCAN DFPT electron–phonon coupling with its ground state, Boltzmann resistivity and Eliashberg equations, 2 runs (10 atoms, 243 k-points, 9-point q-mesh): 28 min (4,608-point fine k- and q-mesh) and 38 min (15,552-point fine k- and q-mesh) on 60 vCPUs (Intel Xeon).", "Together these used 67 vCPU-hours."]}}